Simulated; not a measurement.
{"formula": "Sr5Ge3", "space_group": "I4/mcm", "property": "surface energy and work function", "of": {"face": "(1 0 1)", "terminations": ["Sr, with Sr at 0.29 Å and Ge at 0.82 Å beneath it as cut", "Sr, with Ge at 0.53 Å, Sr at 1.02 Å, Ge at 1.52 Å, Sr at 2.02 Å and Ge at 2.51 Å beneath it as cut"]}, "method": {"name": "r²SCAN on a slab", "program": "dft", "known_error": "In our r²SCAN tests, work functions were 0.2 eV too low on average and up to 0.7 (37 faces of 16 crystals), and five elements' mean surface energies within 21% of measurement; compounds' are untested."}, "notes": ["The surface stress is rough: in our test on one face of a metal, it went from 0.8 to 1.9 N/m with the mesh and the thickness.", "The cut breaks 15.2 Sr–Ge (3.29 to 3.95 Å), 11.0 Sr–Sr (3.72 to 4.15 Å) and 1.4 Ge–Ge (2.61 Å) bonds per nm², for the two new faces together.", "The slab's two sides differ, so its energy and stress are their means, and any pair of numbers is in the order of the terminations.", "The slab is bare and stoichiometric. A learned potential (PET-OMat) chose its cut and starting positions, from which r²SCAN relaxed it, with its middle held. A reconstruction may have been missed, and no other thickness was tried."], "caution": "Some of these results are doubtful; see the notes after them.", "values": {"mean_surface_energy_J_per_m2": 0.71, "work_function_eV": [2.19, 2.97], "mean_tensile_surface_stress_averaged_over_directions_N_per_m": 0.5, "outer_atoms_move_out_from_slab_middle_A": [{"Sr": 0.12}, {"Sr": -0.12}]}, "structure": {"cell": {"a": 8.159, "c": 15.805}, "sites": [["Sr", "4c", 0, 0, 0], ["Sr", "16l", 0.1797, 0.6797, 0.1393], ["Ge", "4a", 0, 0, 0.25], ["Ge", "8h", 0.387, 0.887, 0]], "relaxed_in": "r²SCAN", "starting_structure": "a measured one from the Crystallography Open Database", "slab": {"atoms": 32, "thickness_A": 14.5, "surface_cell": {"a": 8.16, "b": 9.78, "gamma": 114.6}}}, "ground_state": {"method": "r²SCAN", "program": "dft", "energy_above_hull_meV_per_atom": 7, "magnetic_order": "none"}, "notes_on_the_results": {"notes": ["Relaxing moves Sr atoms by up to 1.9 Å, so the values are of a face that has rearranged, and may no longer end as it was cut.", "Another cut of this face gives 0.7 J/m²."]}, "run_times": {"this_property": ["The learned potential PET-OMat, first guess at the structure, which DFT may not use (16 atoms): 10 s on 4 vCPUs (AMD EPYC).", "The learned potential PET-OMat, screening and relaxations of candidate slabs, 3 runs (at most 112 atoms): from 50 s (1 face) to 3.7 min (14 faces) on 16 vCPUs, summing to 6.4 min.", "r²SCAN relaxation in a fixed cell, 6 runs (cell with vacuum): from 37 s (32 atoms, 25 k-points, 5 steps) to 3.2 min (64 atoms, 12 k-points, 8 steps) on 16 vCPUs (AMD EPYC), summing to 11 min.", "r²SCAN single point, 10 runs: from 36 s (16 atoms, 441 k-points) to 2.6 min (32 atoms, 42 k-points, cell with vacuum) on 16 vCPUs (AMD EPYC), summing to 14 min.", "Together these used 8.6 vCPU-hours.", "These runs were for 6 cuts of its faces together."]}}